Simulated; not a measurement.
{"formula": "RbAgMoCl6", "space_group": "P312", "property": "orbital make-up of the electronic states", "method": {"name": "r²SCAN+U+rVV10 (U = 2.7 eV on Mo), with Löwdin's projections of the states", "program": "our DFT code", "known_error": "In our tests on eleven compounds of Cr to Ni, VASP's U, which acts on other orbitals than our DFT code's, gave the d states 1 to 9 points more of the valence edge, in one made the lowest empty state another band's, and moved the d states' centre up by up to 0.4 eV and the anion's p down by up to 0.6 in the five where those were compared, while another choice of orbitals often changes a share by 10 to 60% of itself."}, "notes": ["Our DFT code projects the states on free atoms' orbitals, made orthogonal by Löwdin's method, and our own script averages over energy, so counts and shares are approximate.", "A shell's centre is the mean energy of the middle 80% of its filled states, over all its element's atoms, and its marks are the means around their 10% and 90% points. Its count includes its share of the bonds, so a formally empty shell has one too.", "Energies are from the valence-band top, and states are counted down to −12 eV, or −17 for Rb 4p, Mo 4d and Cl 3p. A shell may have gaps between its marks, so its centre is a mean and needn't be a level. Weight in a distant band can pull a mark far out, and the centre too.", "The U lowers the filled states of the shell that it acts on and raises the empty ones, so these figures depend on its size.", "The shares of the highest filled and the lowest empty state are means over any states that are degenerate with them. Those within 0.3 eV can differ, since a flatter band nearby can outweigh that state.", "The rest of the states lies in shells that aren't named, such as most elements' outer s, or in no orbital, as between the atoms. Most metals' empty p shells aren't projected on, so their neighbours' counts and shares take in part of that weight.", "These states are calculated without spin–orbit coupling, which would split Rb 4p.", "The remaining notes are on the crystal's structure and ground state.", "r²SCAN+U+rVV10 can choose the wrong magnetic order, or give one to a crystal that really has none."], "caution": "The crystal's structure or ground state is in some doubt; see the notes after the results.", "structure": {"cell": {"a": 6.717, "c": 6.957}, "sites": [["Rb", "1a", 0, 0, 0], ["Ag", "1d", "1/3", "2/3", 0.5], ["Mo", "1f", "2/3", "1/3", 0.5], ["Cl", "6l", 0.3818, 0.0353, 0.7007]], "relaxed_in": "r²SCAN+U+rVV10 (U = 2.7 eV on Mo)", "starting_structure": "a calculated one from the Alexandria database"}, "values": {"filled_shells": {"Rb 4p": {"electrons_per_atom": 6.0, "centre_eV": -9.62, "lower_mark_eV": -9.7, "upper_mark_eV": -9.6}, "Ag 4d": {"electrons_per_atom": 9.9, "centre_eV": -1.69, "lower_mark_eV": -3.4, "upper_mark_eV": -0.2}, "Mo 4d": {"electrons_per_atom": 4.4, "centre_eV": null, "lower_mark_eV": null, "upper_mark_eV": -0.8}, "Cl 3p": {"electrons_per_atom": 5.5, "centre_eV": -2.72, "lower_mark_eV": -4.4, "upper_mark_eV": -1.0}}, "shares_within_0.3_eV_of_the_valence_band_top_percent": {"Cl 3p": 47, "Ag 4d": 47, "Mo 4d": 4, "the rest": 2}, "shares_within_0.3_eV_of_the_conduction_band_bottom_percent": {"Mo 4d": 60, "Cl 3p": 31, "Ag 4d": 5, "the rest": 4}, "shares_of_the_highest_filled_state_percent": {"Cl 3p": 51, "Ag 4d": 41, "Mo 4d": 7, "the rest": 1}, "shares_of_the_lowest_empty_state_percent": {"Mo 4d": 69, "Cl 3p": 23, "the rest": 7}, "other_spins_edge_below_the_valence_band_top_eV": 0.2, "other_spins_edge_above_the_conduction_band_bottom_eV": 1.74, "top_and_bottom_have_opposite_spins": false}, "ground_state": {"method": "r²SCAN+U+rVV10", "program": "our DFT code", "energy_above_hull_meV_per_atom": 78, "magnetic_order": "ferromagnetic", "kind_of_order_is_decided_in_this_method": false}, "notes_on_the_results": {"notes": ["Part of Mo 4d lies far down, among the s bands, which pull its lower mark down to −8.1 eV, and can pull its centre too, which comes out at −3.72 eV, so neither is given as a value.", "The highest energy at which Rb 4p holds most of the states is −9.57 eV, and the next band begins 4.55 eV above that.", "The remaining notes are on the crystal's structure and ground state.", "The magnetic order is undecided, since the lowest states are too close to rank with confidence.", "The gap depends on the order: in r²SCAN+U+rVV10 and on the same k-points, another state, with opposed spins and no net moment, has a gap that is 0.06 eV wider.", "The electrons with a U may settle in several states, and this is the lowest that a search found in this cell.", "The gap in r²SCAN+U+rVV10 may be too narrow, but a U on Mo or W can also open a gap in a crystal that is really a metal."]}, "run_times": {"this_property": ["Our DFT code, r²SCAN+U+rVV10 single point with density of states (9 atoms, 5×5×5 k-mesh, 800-point k-mesh for the density of states, spin-polarised): 57 s on 16 vCPUs (Intel Xeon)."]}}